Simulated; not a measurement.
{"formula": "Ba2Ag3Zn2", "space_group": "Cmcm", "property": "plasma frequency and Fermi velocity", "method": {"name": "r²SCAN", "program": "The DFT code and BoltzTraP2 26.3.1", "known_error": "In our tests on 28 metals, its plasma frequencies missed the measured ones by 13% in the median and were mostly too high, most of all in the magnets Fe and FeSn, at 1.7 and 2.6 times the measured."}, "notes": ["BoltzTraP2 interpolated the bands from 268 irreducible k-points. The sums over the Fermi surface are at 300 K, without spin–orbit coupling. The plasma frequency is Drude's, unscreened. All electrons are taken to have one mean free path λ, which isn't calculated. Correlations that make electrons heavier are left out."], "structure": {"cell": {"a": 4.653, "b": 20.65, "c": 7.741}, "sites": [["Ba", "4c", 0, 0.0587, 0.25], ["Ba", "4c", 0, 0.8338, 0.25], ["Ag", "4c", 0, 0.2186, 0.25], ["Ag", "8f", 0, 0.4367, 0.069], ["Zn", "8f", 0, 0.3164, 0.5786]], "relaxed_in": "r²SCAN", "starting_structure": "a calculated one from the Alexandria database"}, "values": {"plasma_frequency_eV": 3.14, "rms_fermi_velocity_1e5_m_per_s": 4.2, "resistivity_times_mean_free_path_1e-16_ohm_m2": 23.3, "lowest_plasma_frequency_eV": 2.56, "highest_plasma_frequency_eV": 3.47, "resistivity_times_mean_free_path_along_best_axis_1e-16_ohm_m2": 19.6, "resistivity_times_mean_free_path_along_worst_axis_1e-16_ohm_m2": 30.2}, "ground_state": {"method": "r²SCAN", "program": "dft", "energy_above_hull_meV_per_atom": 64, "magnetic_order": "none"}, "notes_on_the_results": {"notes": ["The plasma frequency is 3.47 eV along a, 3.31 along c and 2.56 along b, with a root mean square of 3.14. On their own k-mesh, these sums have 0.57 states per eV and atom at the Fermi level.", "The resistivity times λ is 19.6 × 10⁻¹⁶ Ω m² along a, 22.4 along c and 30.2 along b, with a harmonic mean of 23.3."]}, "run_times": {"this_property": ["r²SCAN single point with band energies, 5 runs (14 atoms, 120 k-points): from 15 s (bands at 42 k-points) to 44 s (bands at 136 k-points) on 16 vCPUs, summing to 2.3 min.", "BoltzTraP2, band interpolation and Boltzmann transport, 3 runs (14 atoms): from 3 s (9 bands, 136 irreducible k-points) to 4 s (9 bands, 268 irreducible k-points) on 4 vCPUs (AMD EPYC), summing to 11 s.", "Together these used 38 vCPU-minutes."]}}